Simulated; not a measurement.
{"formula": "Au12In3Sn", "space_group": "Pmm2", "property": "orbital make-up of the electronic states", "method": {"name": "r²SCAN, with Löwdin's projections of the states", "program": "our DFT code", "known_error": "In our tests on 61 crystals, our DFT code and VASP agreed within 0.05 eV on a centre and 1 point on a share nine times in ten, but another choice of orbitals often changes a share by 10 to 60% of itself, and typically moves a centre by 0.1 eV, or by 0.3 for an early metal's d and 0.7 for a metal's p."}, "notes": ["Our DFT code projects the states on free atoms' orbitals, made orthogonal by Löwdin's method, and our own script averages over energy, so counts and shares are approximate.", "A shell's centre is the mean energy of the middle 80% of its filled states, over all its element's atoms, and its marks are the means around their 10% and 90% points. Its count includes its share of the bonds, so a formally empty shell has one too.", "Energies are from the Fermi level, and states are counted down to −12 eV, or −17 for In 5s, In 5p, Sn 5s and Sn 5p. A shell may have gaps between its marks, so its centre is a mean and needn't be a level. Weight in a distant band can pull a mark far out, and the centre too.", "Densities of states are of both spins, and are converged to about 5%, except beside narrow peaks and in dips. Those at the Fermi level are averaged over about 0.1 eV, so beside a steep edge they take in its tail.", "The rest of the states lies in shells that aren't named, such as most elements' outer s, or in no orbital, as between the atoms. Most metals' empty p shells aren't projected on, so their neighbours' counts and shares take in part of that weight.", "These states are calculated without spin–orbit coupling, which would split Au 5d, In 5p and Sn 5p."], "values": {"filled_shells": {"Au 5d": {"electrons_per_atom": 9.7, "centre_eV": -4.63, "lower_mark_eV": -6.3, "upper_mark_eV": -2.9}, "In 5s": {"electrons_per_atom": 1.3, "centre_eV": -6.24, "lower_mark_eV": -9.0, "upper_mark_eV": -0.9}, "In 5p": {"electrons_per_atom": 2.4, "centre_eV": -4.16, "lower_mark_eV": -7.5, "upper_mark_eV": -0.6}, "Sn 5s": {"electrons_per_atom": 1.7, "centre_eV": -7.15, "lower_mark_eV": -10.1, "upper_mark_eV": -1.0}, "Sn 5p": {"electrons_per_atom": 2.8, "centre_eV": -4.17, "lower_mark_eV": -7.3, "upper_mark_eV": -0.7}}, "states_at_the_fermi_level_per_eV_per_atom": 0.29, "mean_states_per_eV_per_atom_in_ranges_from_the_fermi_level": {"−1.5 to 0 eV": 0.33, "−0.3 to 0 eV": 0.32, "0 to 0.3 eV": 0.27, "0 to 1.5 eV": 0.26}, "shares_at_the_fermi_level_percent": {"In 5p": 23, "Au 5d": 22, "In 5s": 9, "Sn 5p": 9, "Sn 5s": 3, "the rest": 34}, "states_at_the_fermi_level_per_eV_per_atom_of_its_element": {"Au 5d": 0.084, "In 5s": 0.14, "In 5p": 0.35, "Sn 5s": 0.13, "Sn 5p": 0.39}}, "structure": {"cell": {"a": 4.721, "b": 12.249, "c": 5.134}, "sites": [["Au", "1a", 0, 0, -0.0189], ["Au", "1b", 0, 0.5, 0], ["Au", "2g", 0, 0.1229, 0.4866], ["Au", "2g", 0, 0.3719, 0.4953], ["Au", "2h", 0.5, 0.1238, 0.1581], ["Au", "2h", 0.5, 0.2461, 0.6661], ["Au", "2h", 0.5, 0.3703, 0.1636], ["In", "1c", 0.5, 0, 0.6506], ["In", "2g", 0, 0.2494, 0.9971], ["Sn", "1d", 0.5, 0.5, 0.655]], "relaxed_in": "r²SCAN", "starting_structure": "a calculated one from the Materials Project"}, "ground_state": {"method": "r²SCAN", "program": "our DFT code", "energy_above_hull_meV_per_atom": 17, "magnetic_order": "none"}, "notes_on_the_results": {"notes": ["Within 1.5 eV of the Fermi level the density of states, per eV and atom and averaged over about 0.1 eV, is highest (0.36) at the lower end of that range. Within 1.5 eV of the Fermi level it is lowest (0.23) at +1.20 eV."]}, "run_times": {"this_property": ["Our DFT code, r²SCAN single point with density of states (16 atoms, 168 k-points, 1,092-point k-mesh for the density of states): 2.9 min on 16 vCPUs (Intel Xeon)."]}}